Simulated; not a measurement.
{"formula": "Ca2Pd4GeSi", "space_group": "P-3m1", "property": "plasma frequency and Fermi velocity", "method": {"name": "r²SCAN", "program": "The DFT code and BoltzTraP2 26.3.1", "known_error": "In our tests on 28 metals, its plasma frequencies missed the measured ones by 13% in the median and were mostly too high, most of all in the magnets Fe and FeSn, at 1.7 and 2.6 times the measured."}, "notes": ["BoltzTraP2 interpolated the bands from 1103 irreducible k-points. The sums over the Fermi surface are at 300 K, without spin–orbit coupling. The plasma frequency is Drude's, unscreened. All electrons are taken to have one mean free path λ, which isn't calculated. Correlations that make electrons heavier are left out."], "structure": {"cell": {"a": 4.28, "c": 9.728}, "sites": [["Ca", "2d", "1/3", "2/3", 0.2509], ["Pd", "2d", "1/3", "2/3", 0.5573], ["Pd", "2d", "1/3", "2/3", 0.9391], ["Ge", "1a", 0, 0, 0], ["Si", "1b", 0, 0, 0.5]], "relaxed_in": "r²SCAN", "starting_structure": "a calculated one from the Open Quantum Materials Database"}, "values": {"plasma_frequency_eV": 5.86, "rms_fermi_velocity_1e5_m_per_s": 7.23, "resistivity_times_mean_free_path_1e-16_ohm_m2": 11.0, "lowest_plasma_frequency_eV": 3.45, "highest_plasma_frequency_eV": 6.75, "resistivity_times_mean_free_path_along_best_axis_1e-16_ohm_m2": 8.67, "resistivity_times_mean_free_path_along_worst_axis_1e-16_ohm_m2": 24.4}, "ground_state": {"method": "r²SCAN", "program": "dft", "energy_above_hull_meV_per_atom": 94, "magnetic_order": "none"}, "notes_on_the_results": {"notes": ["The plasma frequency is 6.75 eV in the ab plane and 3.45 along c, with a root mean square of 5.86. On their own k-mesh, these sums have 0.48 states per eV and atom at the Fermi level.", "The resistivity times λ is 8.67 × 10⁻¹⁶ Ω m² in the ab plane and 24.4 along c, with a harmonic mean of 11.0."]}, "run_times": {"this_property": ["r²SCAN single point with band energies (8 atoms, 324 k-points, bands at 68 k-points): 15 s on 4 vCPUs (Intel Xeon).", "r²SCAN single point with band energies, 6 runs (8 atoms, 324 k-points): from 6 s (bands at 165 k-points) to 28 s (bands at 1,103 k-points) on 16 vCPUs, summing to 83 s.", "BoltzTraP2, band interpolation and Boltzmann transport, 4 runs (8 atoms, 5 bands): from 7 s (68 irreducible k-points) to 16 s (1,103 irreducible k-points) on 4 vCPUs (AMD EPYC), summing to 40 s.", "Together these used 26 vCPU-minutes."]}}